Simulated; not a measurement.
{"material": "amorphous Si₀.₈Al₀.₂O₀.₇₆N₀.₇₆ on Si₃Ge", "family": "amorphous insulators on silicon, germanium and other cubic channels", "design": {"channel": "Si3Ge", "host": "Si", "guest": "Al", "share": 0.2, "nitrogen": 0.5}, "what": "one periodic stack of amorphous Si₀.₈Al₀.₂O₀.₇₆N₀.₇₆ and Si₃Ge(001), with two interfaces", "formula": "Al12Ge24N52O52Si112", "method": "A stack is periodic, with two abrupt interfaces on Si₃Ge(001), and has no native oxide, interlayer, hydrogen or fixed charge. The insulator has just enough extra anions to take the electrons of the faces' cut bonds. The channel is an unstrained, ordered cell of eight atoms, and not a random alloy. The insulator was melted and quenched between the faces by the learned potential PET-MAD, with every mass set to 25 u, under restraints that keep the channel whole, its back bonds free of anions, the anions apart and the film unpolarised. Then r²SCAN relaxed it for up to about eight steps at one k-point, with the channel's inner planes held, and lined up the two sides by the potentials at their atoms. The insulator's edges are medians over 5 cells of the glass alone, which PET-MAD quenched and r²SCAN relaxed. They are from PBE0 with 1/ε∞ of exact exchange, in one snapshot of PET-MAD's zero-point and 300 K vibrations. The channel's edges are HSE06's at r²SCAN's lattice, with the valence edge raised as spin–orbit coupling raises r²SCAN's. The code is our DFT code, but for the channel's lattice and spin–orbit shift and the glass's ε∞, which are VASP's.", "check_against_measurements": {"summary": "This method failed its check, against internal photoemission from one group on 12 channels and photoemission from seven groups on silicon. Between channels, a change in the insulator's conduction edge over the channel's valence edge was 0.68 eV off (root mean square), where 0.5 was allowed and predicting no change gives 0.70. A change of insulator was 0.69 eV off for electrons, against 0.64, and 0.87 for holes, against 0.92. Without silica, both were about twice as far off as predicting no change. Against internal photoemission, the conduction edges of insulators other than silica lay 0.5 eV too low on silicon, on average, and 0.5 eV too high on germanium. Barriers for holes were 0.7 eV too high on average, and Al₂O₃'s and HfO₂'s on silicon 0.9 to 2.3 eV too high. Nine of the alloy channels weren't compared, SiGe among them. The channel's gap, which the barrier for electrons subtracts, is unchecked, as are the density, the permittivity and the bonds.", "properties": {}}, "caveats": ["The potential feels no long-range field, and it sets where the ions near the interface end up, and so the interface's dipole. Melting eight pairs again in r²SCAN moved their mean barriers by up to 0.7 eV, and the standard errors leave that out.", "A stack has a gap if r²SCAN gives it over 0.3 eV at its one k-point. The others are averaged in, and the mean is unsound if they are the majority.", "By our own rule, a cell is partly crystallised if its cations' strongest Bragg peak is over half a perfect crystal's. Glassy ones have 0.15 to 0.4 of it, and some lie between.", "The hybrid's gaps of these glasses can miss those of real films by about 2 eV either way. Silica's is 9.9 eV against a measured 8.9 (Afanas'ev and Stesmans, 2000)."], "against_photoemission": "This very pair wasn't compared. In the check's Si₀.₅₇Hf₀.₄₃O₁.₂₆N₀.₄₉ on Si, the insulator's conduction edge over the channel's valence edge is 0.38 eV above one group's measured value, and the barrier for holes is 0.60 eV above one group's measured value. Nitrogen moves the valence edge, and this design may miss by another amount.", "this_stack": {"electron_barrier_ev": null, "hole_barrier_ev": null, "r2scan_gap_at_one_k_point_ev": 0.047}, "mean_of_all_stacks": {"electron_barrier_ev": null, "hole_barrier_ev": null, "percent_with_a_gap": 0.0}, "partly_crystallised": false, "strongest_bragg_peak_of_the_cations": 0.18, "mean_atom_of_the_channel_faces": {"bonds_to_insulator_anions": 1.812, "bonds_to_insulator_cations": 0.25, "bonds_along_the_face": 0.0, "share_with_under_four_bonds": 0.125}, "largest_force_left_ev_angstrom": 0.062, "quench_ps": 13.8, "structure_from_learned_potential": {"lattice_angstrom": [[10.99, 0.0, 0.0], [0.0, 10.99, 0.0], [0.0, 0.0, 33.026]], "sites_fractional": [["Si", 0.9891, 0.0225, 0.4208], ["Si", 0.196, 0.224, 0.4184], ["Si", 0.9411, 0.4697, 0.4194], ["Si", 0.2664, 0.7699, 0.4199], ["Si", 0.4529, 0.0057, 0.4145], ["Si", 0.7611, 0.2415, 0.413], ["Si", 0.5215, 0.5383, 0.4225], ["Si", 0.7317, 0.7448, 0.4192], ["Ge", 0.1112, 0.386, 0.3792], ["Si", 0.3463, 0.1343, 0.3721], ["Ge", 0.1121, 0.8739, 0.3807], ["Si", 0.378, 0.6342, 0.3773], ["Ge", 0.6145, 0.3738, 0.3805], ["Si", 0.8764, 0.123, 0.3692], ["Ge", 0.6139, 0.8862, 0.3783], ["Si", 0.8599, 0.6255, 0.3757], ["Si", 0.0027, 0.2532, 0.3324], ["Ge", 0.239, 0.9909, 0.3326], ["Si", 0.9959, 0.746, 0.3353], ["Ge", 0.2513, 0.5037, 0.3358], ["Si", 0.4929, 0.2508, 0.3349], ["Ge", 0.7453, 0.9976, 0.3321], ["Si", 0.4996, 0.7529, 0.3336], ["Ge", 0.7414, 0.4948, 0.3334], ["Si", 0.1236, 0.1264, 0.2912], ["Si", 0.3764, 0.3736, 0.2912], ["Si", 0.1236, 0.6264, 0.2912], ["Si", 0.3764, 0.8736, 0.2912], ["Si", 0.6236, 0.1264, 0.2912], ["Si", 0.8764, 0.3736, 0.2912], ["Si", 0.6236, 0.6264, 0.2912], ["Si", 0.8764, 0.8736, 0.2912], ["Si", 0.9986, 0.0014, 0.2505], ["Si", 0.2514, 0.2486, 0.2505], ["Si", 0.9986, 0.5014, 0.2505], ["Si", 0.2514, 0.7486, 0.2505], ["Si", 0.4986, 0.0014, 0.2505], ["Si", 0.7514, 0.2486, 0.2505], ["Si", 0.4986, 0.5014, 0.2505], ["Si", 0.7514, 0.7486, 0.2505], ["Ge", 0.1236, 0.3736, 0.2089], ["Si", 0.3764, 0.1264, 0.2089], ["Ge", 0.1236, 0.8736, 0.2089], ["Si", 0.3764, 0.6264, 0.2089], ["Ge", 0.6236, 0.3736, 0.2089], ["Si", 0.8764, 0.1264, 0.2089], ["Ge", 0.6236, 0.8736, 0.2089], ["Si", 0.8764, 0.6264, 0.2089], ["Si", 0.9986, 0.2486, 0.1664], ["Ge", 0.2514, 0.0014, 0.1664], ["Si", 0.9986, 0.7486, 0.1664], ["Ge", 0.2514, 0.5014, 0.1664], ["Si", 0.4986, 0.2486, 0.1664], ["Ge", 0.7514, 0.0014, 0.1664], ["Si", 0.4986, 0.7486, 0.1664], ["Ge", 0.7514, 0.5014, 0.1664], ["Si", 0.1236, 0.1264, 0.1248], ["Si", 0.3764, 0.3736, 0.1248], ["Si", 0.1236, 0.6264, 0.1248], ["Si", 0.3764, 0.8736, 0.1248], ["Si", 0.6236, 0.1264, 0.1248], ["Si", 0.8764, 0.3736, 0.1248], ["Si", 0.6236, 0.6264, 0.1248], ["Si", 0.8764, 0.8736, 0.1248], ["Si", 0.9996, 0.0021, 0.0857], ["Si", 0.2584, 0.2456, 0.0849], ["Si", 0.0109, 0.4952, 0.0836], ["Si", 0.2602, 0.738, 0.0847], ["Si", 0.5094, 0.9938, 0.0827], ["Si", 0.7522, 0.2495, 0.0841], ["Si", 0.5026, 0.5021, 0.0814], ["Si", 0.7604, 0.7413, 0.0837], ["Ge", 0.1464, 0.3776, 0.0412], ["Si", 0.3971, 0.1351, 0.0442], ["Ge", 0.1232, 0.8603, 0.0497], ["Si", 0.3923, 0.636, 0.0377], ["Ge", 0.6264, 0.3678, 0.0391], ["Si", 0.8911, 0.1413, 0.044], ["Ge", 0.6346, 0.8602, 0.0404], ["Si", 0.9023, 0.6284, 0.0419], ["Si", 0.0382, 0.2411, 0.9997], ["Ge", 0.2441, 0.0094, 0.0176], ["Si", 0.0075, 0.7675, 0.9971], ["Ge", 0.301, 0.476, 0.9968], ["Si", 0.4975, 0.2543, 0.9925], ["Ge", 0.7877, 0.9855, 0.0078], ["Si", 0.5176, 0.7508, 0.9895], ["Ge", 0.7698, 0.5025, 0.0053], ["O", 0.6793, 0.9819, 0.7297], ["Si", 0.8269, 0.7566, 0.8626], ["N", 0.2653, 0.0421, 0.5049], ["N", 0.4482, 0.1045, 0.645], ["Al", 0.1345, 0.0795, 0.6118], ["N", 0.1723, 0.8632, 0.8829], ["N", 0.9946, 0.0259, 0.8457], ["Si", 0.7588, 0.6553, 0.5429], ["N", 0.3165, 0.9123, 0.6658], ["Al", 0.7997, 0.6403, 0.7112], ["Si", 0.6018, 0.756, 0.6224], ["N", 0.7892, 0.0436, 0.9554], ["O", 0.4003, 0.2481, 0.5261], ["N", 0.8475, 0.5151, 0.5386], ["Si", 0.2067, 0.4789, 0.7021], ["Si", 0.9526, 0.1655, 0.7578], ["N", 0.1342, 0.8343, 0.5302], ["Si", 0.8806, 0.6709, 0.6164], ["Si", 0.2403, 0.517, 0.8777], ["O", 0.5905, 0.4221, 0.9081], ["Si", 0.1018, 0.8062, 0.7583], ["Si", 0.4366, 0.3979, 0.9167], ["N", 0.2254, 0.1715, 0.9231], ["Si", 0.1049, 0.2292, 0.6878], ["Al", 0.8037, 0.8601, 0.4809], ["O", 0.9709, 0.5396, 0.4615], ["N", 0.6316, 0.4643, 0.7579], ["N", 0.3883, 1.0, 0.8915], ["Si", 0.383, 0.7861, 0.7788], ["N", 0.8635, 0.7576, 0.5202], ["Si", 0.9482, 0.4532, 0.6658], ["O", 0.2856, 0.2552, 0.4567], ["Al", 0.6308, 0.0889, 0.4853], ["Si", 0.1567, 0.0585, 0.9498], ["Al", 0.424, 0.9616, 0.6159], ["N", 0.8725, 0.3327, 0.4368], ["N", 0.9323, 0.517, 0.6183], ["O", 0.0921, 0.6798, 0.7841], ["O", 0.9053, 0.6641, 0.8349], ["O", 0.0513, 0.2189, 0.7942], ["Si", 0.5967, 0.2904, 0.876], ["N", 0.437, 0.2664, 0.8876], ["Si", 0.3484, 0.1674, 0.4903], ["Si", 0.2004, 0.868, 0.6349], ["Si", 0.1685, 0.7308, 0.9145], ["Si", 0.5642, 0.3477, 0.7844], ["O", 0.6169, 0.9714, 0.9116], ["N", 0.897, 0.7275, 0.665], ["Si", 0.3684, 0.9436, 0.4823], ["O", 0.7999, 0.8677, 0.8285], ["N", 0.5394, 0.4047, 0.6582], ["Si", 0.9033, 0.9572, 0.8097], ["O", 0.4731, 0.5872, 0.7094], ["O", 0.633, 0.2142, 0.5158], ["Si", 0.2887, 0.9377, 0.8562], ["O", 0.0678, 0.9458, 0.6383], ["O", 0.0703, 0.6065, 0.5279], ["O", 0.9801, 0.7417, 0.5885], ["Al", 0.0884, 0.3742, 0.8212], ["O", 0.4759, 0.7788, 0.8914], ["Si", 0.011, 0.7442, 0.5397], ["O", 0.9091, 0.1626, 0.5038], ["Si", 0.3393, 0.5065, 0.7858], ["N", 0.0654, 0.1552, 0.4397], ["Si", 0.6706, 0.1018, 0.9284], ["Si", 0.72, 0.1117, 0.7515], ["N", 0.9074, 0.8438, 0.8977], ["O", 0.3079, 0.5038, 0.6668], ["O", 0.6671, 0.9355, 0.5023], ["Si", 0.6918, 0.4062, 0.6495], ["N", 0.5368, 0.8598, 0.591], ["N", 0.6989, 0.1972, 0.892], ["O", 0.6323, 0.6344, 0.4261], ["O", 0.5738, 0.1602, 0.9646], ["N", 0.2521, 0.9572, 0.5926], ["N", 0.3902, 0.5328, 0.8941], ["O", 0.1793, 0.3365, 0.7098], ["O", 0.724, 0.4199, 0.6021], ["Si", 0.1257, 0.2879, 0.9135], ["Si", 0.0524, 0.6962, 0.6786], ["N", 0.4649, 0.0689, 0.4663], ["Si", 0.9639, 0.6097, 0.7935], ["Si", 0.5372, 0.2884, 0.5429], ["N", 0.8937, 0.865, 0.9864], ["O", 0.4756, 0.8742, 0.965], ["Si", 0.4567, 0.5339, 0.6644], ["N", 0.8477, 0.0717, 0.781], ["Al", 0.71, 0.3488, 0.7249], ["Si", 0.1774, 0.9804, 0.5434], ["O", 0.7241, 0.6769, 0.8855], ["N", 0.075, 0.275, 0.8654], ["O", 0.5091, 0.6403, 0.6339], ["N", 0.7374, 0.692, 0.5974], ["O", 0.7039, 0.1364, 0.4412], ["O", 0.2402, 0.4659, 0.8271], ["Si", 0.3353, 0.9237, 0.7208], ["O", 0.3597, 0.8538, 0.8232], ["N", 0.4142, 0.3699, 0.9689], ["Si", 0.8575, 0.4311, 0.5821], ["N", 0.7093, 0.2537, 0.6636], ["N", 0.1253, 0.1159, 0.9974], ["N", 0.3223, 0.0744, 0.7242], ["N", 0.3495, 0.8988, 0.4323], ["N", 0.4354, 0.6344, 0.7854], ["Si", 0.4996, 0.5593, 0.5168], ["N", 0.6649, 0.7122, 0.7354], ["O", 0.544, 0.435, 0.5388], ["N", 0.0274, 0.0116, 0.9284], ["N", 0.2529, 0.829, 0.7533], ["O", 0.3002, 0.7151, 0.9385], ["Al", 0.6687, 0.5726, 0.9209], ["N", 0.1955, 0.1618, 0.654], ["O", 0.9117, 0.9515, 0.4549], ["O", 0.8875, 0.6233, 0.7531], ["O", 0.0303, 0.2953, 0.9525], ["O", 0.0793, 0.7362, 0.9558], ["Si", 0.8485, 0.1954, 0.6762], ["Si", 0.3344, 0.1451, 0.8863], ["Si", 0.609, 0.8487, 0.7177], ["O", 0.6076, 0.3458, 0.8314], ["O", 0.3655, 0.6026, 0.5306], ["N", 0.6196, 0.2261, 0.7584], ["Si", 0.5605, 0.6013, 0.7487], ["O", 0.2165, 0.4045, 0.9107], ["O", 0.4174, 0.3814, 0.7853], ["Si", 0.9825, 0.4989, 0.5092], ["Si", 0.8941, 0.9376, 0.9401], ["Al", 0.5438, 0.2352, 0.6392], ["Al", 0.9523, 0.9108, 0.6751], ["O", 0.0113, 0.8956, 0.7834], ["Si", 0.0332, 0.931, 0.8841], ["N", 0.0325, 0.3461, 0.507], ["N", 0.2404, 0.0892, 0.8445], ["Si", 0.0935, 0.1423, 0.8386], ["O", 0.9868, 0.4668, 0.8004], ["N", 0.4689, 0.8582, 0.7406], ["N", 0.6145, 0.6682, 0.5242], ["N", 0.0652, 0.5412, 0.689], ["O", 0.2535, 0.9565, 0.9658], ["O", 0.2478, 0.5187, 0.7477], ["Si", 0.9919, 0.2216, 0.5412], ["O", 0.4815, 0.5143, 0.4683], ["N", 0.9731, 0.2954, 0.6669], ["O", 0.5514, 0.2453, 0.588], ["N", 0.5413, 0.6397, 0.9533], ["O", 0.7822, 0.5265, 0.9545], ["Si", 0.4256, 0.6654, 0.9182], ["O", 0.0526, 0.1341, 0.7231], ["N", 0.833, 0.2232, 0.7288], ["O", 0.6231, 0.8297, 0.6672], ["O", 0.8754, 0.0514, 0.6696], ["Si", 0.4876, 0.9083, 0.9156], ["Al", 0.555, 0.8272, 0.5353], ["Si", 0.3243, 0.0906, 0.6744], ["N", 0.7927, 0.4766, 0.6858], ["N", 0.4053, 0.8355, 0.5132], ["Si", 0.9695, 0.2521, 0.469], ["O", 0.1583, 0.7281, 0.6441], ["O", 0.9191, 0.2953, 0.5768], ["N", 0.138, 0.6199, 0.8831], ["Al", 0.2752, 0.7241, 0.5126], ["N", 0.048, 0.8174, 0.7107], ["N", 0.0824, 0.1067, 0.5603], ["O", 0.2323, 0.7019, 0.4611]]}, "structure_after_r2scan": {"lattice_angstrom": [[10.99, 0.0, 0.0], [0.0, 10.99, 0.0], [0.0, 0.0, 33.026]], "sites_fractional": [["Si", 0.9857, 0.0195, 0.4207], ["Si", 0.195, 0.2209, 0.4176], ["Si", 0.9395, 0.4683, 0.4188], ["Si", 0.2656, 0.7669, 0.4196], ["Si", 0.452, 0.0026, 0.4144], ["Si", 0.7587, 0.2381, 0.413], ["Si", 0.5192, 0.5351, 0.4217], ["Si", 0.7294, 0.7423, 0.4198], ["Ge", 0.1106, 0.3844, 0.3794], ["Si", 0.346, 0.1322, 0.3721], ["Ge", 0.1096, 0.8728, 0.3797], ["Si", 0.3752, 0.6308, 0.376], ["Ge", 0.6125, 0.3713, 0.3795], ["Si", 0.8747, 0.1203, 0.3681], ["Ge", 0.6135, 0.8846, 0.3784], ["Si", 0.8589, 0.6256, 0.3758], ["Si", 0.0019, 0.2519, 0.3327], ["Ge", 0.2385, 0.9902, 0.3325], ["Si", 0.9937, 0.7438, 0.3348], ["Ge", 0.2489, 0.5007, 0.3351], ["Si", 0.4913, 0.2483, 0.3344], ["Ge", 0.7437, 0.9952, 0.3317], ["Si", 0.4987, 0.7524, 0.3339], ["Ge", 0.7418, 0.4947, 0.3335], ["Si", 0.1236, 0.1264, 0.2912], ["Si", 0.3764, 0.3736, 0.2912], ["Si", 0.1236, 0.6264, 0.2912], ["Si", 0.3764, 0.8736, 0.2912], ["Si", 0.6236, 0.1264, 0.2912], ["Si", 0.8764, 0.3736, 0.2912], ["Si", 0.6236, 0.6264, 0.2912], ["Si", 0.8764, 0.8736, 0.2912], ["Si", 0.9986, 0.0014, 0.2505], ["Si", 0.2514, 0.2486, 0.2505], ["Si", 0.9986, 0.5014, 0.2505], ["Si", 0.2514, 0.7486, 0.2505], ["Si", 0.4986, 0.0014, 0.2505], ["Si", 0.7514, 0.2486, 0.2505], ["Si", 0.4986, 0.5014, 0.2505], ["Si", 0.7514, 0.7486, 0.2505], ["Ge", 0.1236, 0.3736, 0.2089], ["Si", 0.3764, 0.1264, 0.2089], ["Ge", 0.1236, 0.8736, 0.2089], ["Si", 0.3764, 0.6264, 0.2089], ["Ge", 0.6236, 0.3736, 0.2089], ["Si", 0.8764, 0.1264, 0.2089], ["Ge", 0.6236, 0.8736, 0.2089], ["Si", 0.8764, 0.6264, 0.2089], ["Si", 0.9986, 0.2486, 0.1664], ["Ge", 0.2514, 0.0014, 0.1664], ["Si", 0.9986, 0.7486, 0.1664], ["Ge", 0.2514, 0.5014, 0.1664], ["Si", 0.4986, 0.2486, 0.1664], ["Ge", 0.7514, 0.0014, 0.1664], ["Si", 0.4986, 0.7486, 0.1664], ["Ge", 0.7514, 0.5014, 0.1664], ["Si", 0.1236, 0.1264, 0.1248], ["Si", 0.3764, 0.3736, 0.1248], ["Si", 0.1236, 0.6264, 0.1248], ["Si", 0.3764, 0.8736, 0.1248], ["Si", 0.6236, 0.1264, 0.1248], ["Si", 0.8764, 0.3736, 0.1248], ["Si", 0.6236, 0.6264, 0.1248], ["Si", 0.8764, 0.8736, 0.1248], ["Si", 0.9992, 0.0026, 0.0854], ["Si", 0.2586, 0.2453, 0.0844], ["Si", 0.0094, 0.4966, 0.0837], ["Si", 0.2577, 0.739, 0.0847], ["Si", 0.5078, 0.9942, 0.0827], ["Si", 0.7519, 0.2491, 0.084], ["Si", 0.5011, 0.5006, 0.0809], ["Si", 0.7582, 0.7434, 0.0834], ["Ge", 0.1391, 0.374, 0.0407], ["Si", 0.3937, 0.1319, 0.043], ["Ge", 0.1216, 0.8601, 0.0486], ["Si", 0.39, 0.6396, 0.0368], ["Ge", 0.6236, 0.3641, 0.0387], ["Si", 0.887, 0.1394, 0.0432], ["Ge", 0.632, 0.8616, 0.0394], ["Si", 0.9005, 0.6302, 0.0419], ["Si", 0.0344, 0.2354, 0.9987], ["Ge", 0.2422, 0.0071, 0.016], ["Si", 0.0031, 0.7676, 0.9968], ["Ge", 0.3096, 0.4642, 0.0023], ["Si", 0.4957, 0.2507, 0.9923], ["Ge", 0.7845, 0.9851, 0.0067], ["Si", 0.5153, 0.7508, 0.9882], ["Ge", 0.7663, 0.5023, 0.0059], ["O", 0.6715, 0.9766, 0.7289], ["Si", 0.8224, 0.7504, 0.8622], ["N", 0.2605, 0.0363, 0.5039], ["N", 0.4412, 0.0962, 0.6447], ["Al", 0.1243, 0.0716, 0.6113], ["N", 0.1684, 0.8579, 0.8824], ["N", 0.9898, 0.0197, 0.8447], ["Si", 0.753, 0.6505, 0.5425], ["N", 0.3065, 0.9066, 0.6653], ["Al", 0.793, 0.6329, 0.7108], ["Si", 0.5949, 0.7488, 0.6218], ["N", 0.784, 0.0413, 0.9542], ["O", 0.3955, 0.242, 0.5257], ["N", 0.842, 0.5098, 0.5381], ["Si", 0.2001, 0.4718, 0.7016], ["Si", 0.9457, 0.1582, 0.7575], ["N", 0.128, 0.829, 0.5289], ["Si", 0.874, 0.664, 0.616], ["Si", 0.234, 0.5138, 0.8774], ["O", 0.5839, 0.4194, 0.9078], ["Si", 0.0945, 0.8008, 0.7575], ["Si", 0.4292, 0.3955, 0.916], ["N", 0.2208, 0.1682, 0.9224], ["Si", 0.0968, 0.223, 0.6872], ["Al", 0.7989, 0.8552, 0.4809], ["O", 0.9645, 0.5361, 0.4614], ["N", 0.6235, 0.458, 0.7571], ["N", 0.3838, 0.9969, 0.8902], ["Si", 0.3765, 0.7802, 0.7784], ["N", 0.8583, 0.7519, 0.5195], ["Si", 0.9407, 0.446, 0.6654], ["O", 0.283, 0.25, 0.4563], ["Al", 0.628, 0.0842, 0.4852], ["Si", 0.1518, 0.0546, 0.9486], ["Al", 0.4165, 0.9521, 0.6159], ["N", 0.8716, 0.3289, 0.4349], ["N", 0.926, 0.5103, 0.6178], ["O", 0.0861, 0.6748, 0.7835], ["O", 0.9001, 0.6569, 0.8346], ["O", 0.0435, 0.2137, 0.7938], ["Si", 0.5907, 0.2888, 0.8755], ["N", 0.4312, 0.2636, 0.8874], ["Si", 0.3445, 0.1614, 0.49], ["Si", 0.191, 0.8605, 0.634], ["Si", 0.1635, 0.7261, 0.9143], ["Si", 0.5566, 0.3424, 0.7839], ["O", 0.6128, 0.9701, 0.9097], ["N", 0.8901, 0.7205, 0.6645], ["Si", 0.3645, 0.9384, 0.4817], ["O", 0.7943, 0.8604, 0.8281], ["N", 0.5322, 0.3974, 0.6571], ["Si", 0.8968, 0.9509, 0.8093], ["O", 0.4672, 0.5811, 0.7086], ["O", 0.6282, 0.211, 0.5149], ["Si", 0.2832, 0.9334, 0.8555], ["O", 0.0581, 0.9376, 0.6367], ["O", 0.0663, 0.602, 0.5272], ["O", 0.9733, 0.734, 0.5877], ["Al", 0.0813, 0.3689, 0.8207], ["O", 0.4693, 0.776, 0.8908], ["Si", 0.0051, 0.7389, 0.5393], ["O", 0.9072, 0.1571, 0.502], ["Si", 0.3322, 0.5005, 0.7854], ["N", 0.063, 0.1516, 0.4378], ["Si", 0.6664, 0.1002, 0.927], ["Si", 0.7125, 0.1056, 0.7514], ["N", 0.9029, 0.8392, 0.897], ["O", 0.3012, 0.4977, 0.6663], ["O", 0.6626, 0.9311, 0.5016], ["Si", 0.685, 0.3984, 0.6492], ["N", 0.528, 0.8519, 0.5904], ["N", 0.6946, 0.1963, 0.8908], ["O", 0.6285, 0.6319, 0.4237], ["O", 0.5682, 0.1581, 0.9632], ["N", 0.2449, 0.9497, 0.5919], ["N", 0.3844, 0.5301, 0.8933], ["O", 0.1742, 0.3288, 0.7086], ["O", 0.7182, 0.4119, 0.6017], ["Si", 0.1212, 0.2841, 0.9129], ["Si", 0.0459, 0.6887, 0.6781], ["N", 0.4613, 0.0641, 0.466], ["Si", 0.9581, 0.6043, 0.7929], ["Si", 0.532, 0.2825, 0.5429], ["N", 0.889, 0.864, 0.9855], ["O", 0.4742, 0.8734, 0.9637], ["Si", 0.4499, 0.5265, 0.6639], ["N", 0.8406, 0.0648, 0.7805], ["Al", 0.7033, 0.3424, 0.7251], ["Si", 0.1722, 0.974, 0.5428], ["O", 0.7188, 0.6714, 0.8851], ["N", 0.0696, 0.2706, 0.8649], ["O", 0.5024, 0.6332, 0.6331], ["N", 0.7312, 0.6868, 0.5965], ["O", 0.6996, 0.1338, 0.4406], ["O", 0.2326, 0.4616, 0.8269], ["Si", 0.3287, 0.9142, 0.7198], ["O", 0.354, 0.8499, 0.8223], ["N", 0.4089, 0.3665, 0.9688], ["Si", 0.8513, 0.4252, 0.5817], ["N", 0.7022, 0.2455, 0.6626], ["N", 0.1214, 0.1113, 0.9963], ["N", 0.3184, 0.0673, 0.7234], ["N", 0.3493, 0.8942, 0.4309], ["N", 0.4276, 0.6288, 0.7845], ["Si", 0.494, 0.553, 0.5161], ["N", 0.658, 0.7061, 0.7343], ["O", 0.538, 0.4289, 0.5381], ["N", 0.0226, 0.0078, 0.9273], ["N", 0.2462, 0.8235, 0.7527], ["O", 0.295, 0.7086, 0.9388], ["Al", 0.6637, 0.5681, 0.9207], ["N", 0.1866, 0.1522, 0.6536], ["O", 0.9062, 0.9469, 0.4533], ["O", 0.8813, 0.6194, 0.7526], ["O", 0.0259, 0.2915, 0.9521], ["O", 0.0742, 0.7321, 0.9558], ["Si", 0.8407, 0.1878, 0.6758], ["Si", 0.3286, 0.1415, 0.8853], ["Si", 0.603, 0.8423, 0.7168], ["O", 0.6002, 0.344, 0.8309], ["O", 0.3584, 0.595, 0.5287], ["N", 0.6117, 0.2196, 0.7584], ["Si", 0.5537, 0.5954, 0.748], ["O", 0.2122, 0.4009, 0.9107], ["O", 0.4095, 0.3752, 0.7846], ["Si", 0.9771, 0.4951, 0.5091], ["Si", 0.8891, 0.9348, 0.939], ["Al", 0.5382, 0.2275, 0.6392], ["Al", 0.9441, 0.9023, 0.6744], ["O", 0.0031, 0.8903, 0.782], ["Si", 0.0293, 0.9258, 0.8833], ["N", 0.0279, 0.3424, 0.5062], ["N", 0.2341, 0.085, 0.8439], ["Si", 0.087, 0.1374, 0.8382], ["O", 0.9812, 0.4609, 0.7989], ["N", 0.4617, 0.8508, 0.7393], ["N", 0.6087, 0.6618, 0.5231], ["N", 0.0588, 0.5336, 0.6881], ["O", 0.2496, 0.9531, 0.9643], ["O", 0.241, 0.5114, 0.7472], ["Si", 0.9875, 0.2164, 0.5404], ["O", 0.4792, 0.5078, 0.4672], ["N", 0.9655, 0.2878, 0.6661], ["O", 0.5442, 0.2364, 0.5876], ["N", 0.5369, 0.6376, 0.9527], ["O", 0.7763, 0.5233, 0.955], ["Si", 0.4205, 0.6622, 0.9177], ["O", 0.0468, 0.1283, 0.7228], ["N", 0.8259, 0.216, 0.7284], ["O", 0.6155, 0.8247, 0.6663], ["O", 0.8681, 0.0434, 0.6694], ["Si", 0.4838, 0.9066, 0.9141], ["Al", 0.5474, 0.8194, 0.5351], ["Si", 0.3153, 0.0826, 0.673], ["N", 0.786, 0.4692, 0.6853], ["N", 0.3998, 0.8275, 0.5115], ["Si", 0.9681, 0.2493, 0.4682], ["O", 0.1512, 0.7204, 0.6431], ["O", 0.9128, 0.2894, 0.5753], ["N", 0.1311, 0.6155, 0.8831], ["Al", 0.2676, 0.7178, 0.5121], ["N", 0.043, 0.8114, 0.7096], ["N", 0.077, 0.1007, 0.5593], ["O", 0.2264, 0.6983, 0.4598]]}, "definitions": "The barrier for holes is the channel's valence edge less the insulator's, and that for electrons is the insulator's conduction edge less the channel's. By our own rule, the glass's valence edge passes over one filled level for every 20 anions, which in oxides usually puts it 0.2 to 0.7 eV under the highest, and with nitrogen can put it further. Its conduction edge passes over up to as many empty levels that are spread over fewer than ten atoms.", "notes_on_the_results": {"why_null": "Most of this design's stacks have no gap, so charge can cross their interfaces and pin the line-up. The mean barriers are left null, as are those of each stack with no gap."}, "run_times": ["r²SCAN and HSE06 on the channel's crystal in our DFT code (8 atoms): 120 s on 16 vCPUs (Intel Xeon).", "melt, quench and vibrations of the glass with PET-MAD, 6 runs (126 atoms): 1,090 to 1,171 s each on 4 vCPUs (Intel Xeon).", "r²SCAN relaxation of the glass in our DFT code, 5 runs (126 atoms): 115 to 308 s each on 16 vCPUs (AMD EPYC, Intel Xeon).", "levels of the glass in our DFT code, once with HSE06 and twice with dielectric-dependent PBE0, 5 runs (126 atoms): 149 to 231 s each on 16 vCPUs (AMD EPYC).", "r²SCAN relaxation of the glass in our DFT code, with no result: 765 s on 16 vCPUs (Intel Xeon).", "melt and quench of the insulator on the channel with PET-MAD, 10 runs (252 atoms): 1,099 to 1,524 s each on 16 vCPUs (AMD EPYC).", "r²SCAN relaxation of the stack in our DFT code, 10 runs (252 atoms): 132 to 512 s each on 16 vCPUs (AMD EPYC, Intel Xeon)."]}